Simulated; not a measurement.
{"material": "amorphous SiO₂/largely crystalline HfO₂ with an oxide layer of 50% Ti and 50% U", "family": "dipole layers between amorphous silica and largely crystalline hafnia", "design": {"dopant": "U", "codopant": "Ti", "share": 50}, "added_cations_1e14_per_cm2": {"Ti": 3.63, "U": 3.63}, "method": "Learned potentials made this structure. NEP89 quenched the two films, and PET-MAD relaxed them, and then, with every mass set to 25 u, melted the middle of the stack at 5000 K, held it at 3200 K for 4.5 ps, cooled it to 1400 K in 9 ps and then to 100 K, and relaxed it. r²SCAN at 500 eV (PAW, Γ point, dipole correction) then relaxed it for up to 12 steps, towards 0.12 eV/Å. Atoms tagged 0 stayed where the potentials put them, and those tagged 2 moved as one body. The undoped stacks' and crystalline oxides' values were calculated beforehand in the DFT code, with the same PAW files. A threshold shift is the vacuum step of a blank, which is the same stack with a layer of HfO₂, less this stack's.", "check_against_measurements": "This method missed its check: for six elements, differences between mean shifts were 0.32 V off, where 0.25 was allowed and predicting no change gives 0.44. That supports a large change's direction, and not its size. The other quantities are unchecked. Measured with Ti alone, in other stacks: about +0.25 V for 1 nm of its oxide (Maeng et al., Applied Physics Letters 96, 082905, 2010). No measured shift was compared for U.", "limits": "There is no silicon channel, gate metal or fixed charge, and the layer was put at the interface by hand. The potentials have no explicit long-range electrostatics. PET-MAD's energies favour large dipoles more than r²SCAN's do, so it probably exaggerates differences between layers. The slab's free faces can set its gap. The melt's height is fixed by an assumed volume for each oxide, which the added thickness mostly repeats.", "note": "This is one small glass. Its step scatters from glass to glass by 0.6 to 1.2 V, depending on the layer, so only the mean of many is a prediction. A state's shares are as the DFT code divides it among the atoms, and another division would give other shares.", "zero_of_the_shifts": "The blank only adds HfO₂ to HfO₂, which should shift nothing, yet its vacuum step lies 0.26 ± 0.05 V from that of the stack with no layer, for an unknown cause. So the zero of these shifts is unsure by about that much, and those from the blank were mostly more negative than the measured ones. This layer's mean shift is negative from the blank and positive from the stack with no layer, so the calculation doesn't show which way it moves a threshold.", "threshold_shift_of_all_cells_V": {"mean": -0.193, "standard_error": 0.068, "cells": 116, "mean_from_the_stack_with_no_layer": 0.072}, "r2SCAN": {"vacuum_step_hafnia_less_silica_eV": -1.479, "slab_gap_eV": 1.436, "highest_filled_state_shares": {"O": 0.95, "Si": 0.0, "Hf": 0.04, "Ti": 0.0, "U": 0.01}, "lowest_empty_state_shares": {"O": 0.1, "Si": 0.0, "Hf": 0.0, "Ti": 0.0, "U": 0.89}, "threshold_shift_V": 0.057, "largest_force_left_eV_per_angstrom": 0.151, "dopants": {"Ti": {"effective_coordination_number": 4.52, "oxygen_bond_angstrom": 1.887, "share_of_its_oxygens_on_Si": 0.33, "share_of_its_oxygens_on_Hf": 0.56}, "U": {"effective_coordination_number": 4.16, "oxygen_bond_angstrom": 1.996, "share_of_its_oxygens_on_Si": 0.25, "share_of_its_oxygens_on_Hf": 0.44}}, "Si_O_Si_bridges": 42, "oxygens_on_one_Si": 12, "O_O_bonds": 0}, "structure_from_the_learned_potentials": {"cell_angstrom": [10.5, 10.5, 30.0], "elements": "O O Si O O O O O O Si Si O Si Si Si O O O Si O O O Si O O O Si Si O O Si O O O Si O Si O O Si O O O O O Si O Si O Si Si O O Si Si Si O O O O O Si O O O O Si Si O O O O Hf Hf O Hf O O Hf O Hf O O Hf Hf O Hf O Hf O O O O O O Hf O O O O O Hf O Hf O O Hf Hf O O Hf O O O O O O O O O Hf O O O O Hf O O Hf Hf Hf O O Hf O Hf Hf O O O O O Hf O O Ti O O Ti O U O U O O O O O O Ti O U O U O O O Ti O O O O", "tags": "1000010001111101010001000001111010010001110111011001110010010001001010101112121211112221212222111111221111212121222121221211221211112222222211221111111111111111111111111111", "positions_angstrom": [[5.27, 4.25, 10.325], [2.27, 1.735, 8.542], [4.449, 5.534, 6.345], [8.019, 7.15, 5.352], [8.524, 3.012, 6.577], [0.884, 6.433, 10.993], [5.318, 6.712, 5.604], [0.569, 9.319, 8.792], [6.514, 10.289, 7.842], [1.919, 1.979, 10.125], [3.978, 8.893, 10.009], [5.558, 8.63, 9.648], [9.847, 6.66, 14.48], [0.682, 10.223, 11.889], [6.81, 8.898, 8.66], [8.516, 2.045, 10.718], [5.598, 1.404, 5.979], [8.309, 9.048, 9.299], [6.651, 0.181, 6.244], [6.735, 7.722, 7.55], [9.37, 0.597, 7.996], [5.611, 1.615, 12.349], [8.494, 4.187, 7.689], [1.124, 5.967, 8.468], [9.398, 8.479, 7.043], [2.342, 7.92, 7.321], [1.857, 1.486, 6.954], [9.591, 3.237, 10.319], [3.252, 2.519, 10.886], [1.392, 8.804, 11.688], [8.881, 4.335, 12.948], [7.057, 4.287, 8.39], [9.562, 10.343, 11.87], [2.818, 5.676, 6.251], [5.484, 4.293, 8.734], [10.328, 7.495, 13.179], [4.62, 2.615, 6.477], [8.17, 0.663, 5.808], [8.886, 5.684, 7.273], [6.978, 6.005, 14.466], [7.056, 3.242, 20.392], [4.818, 2.039, 19.474], [1.88, 10.378, 6.723], [2.47, 6.778, 13.094], [5.548, 6.639, 14.002], [2.014, 6.242, 9.867], [4.791, 5.529, 7.94], [1.166, 7.337, 12.306], [7.409, 4.931, 13.305], [1.972, 9.331, 7.956], [1.638, 6.504, 7.001], [9.224, 4.455, 11.359], [1.46, 0.609, 10.815], [3.855, 4.022, 11.116], [9.27, 1.555, 6.673], [6.573, 7.714, 5.93], [3.132, 7.476, 9.987], [0.367, 1.914, 6.396], [4.869, 4.063, 5.745], [4.154, 4.483, 15.256], [4.868, 2.918, 8.079], [9.285, 6.987, 6.391], [3.149, 9.836, 8.948], [4.033, 4.362, 12.69], [9.59, 3.572, 8.717], [6.321, 9.27, 5.458], [5.037, 0.059, 12.481], [9.541, 9.507, 8.299], [6.579, 9.921, 12.503], [3.066, 2.214, 6.157], [2.83, 4.922, 10.243], [0.346, 6.641, 5.999], [4.355, 7.022, 19.824], [5.1, 3.862, 20.595], [2.672, 8.186, 20.356], [3.088, 0.679, 23.111], [0.97, 1.062, 15.968], [8.337, 9.771, 22.632], [7.005, 8.694, 18.364], [6.586, 7.366, 24.645], [8.215, 4.992, 20.246], [8.887, 2.882, 16.072], [8.251, 9.828, 19.699], [4.88, 10.445, 20.283], [10.087, 5.927, 23.122], [3.083, 4.553, 24.596], [8.341, 3.262, 24.218], [1.029, 0.127, 13.417], [4.839, 8.514, 24.216], [6.284, 2.466, 14.799], [1.339, 7.043, 22.83], [4.836, 1.798, 22.825], [4.838, 7.045, 22.827], [3.085, 9.803, 24.579], [4.134, 9.744, 11.398], [8.368, 1.481, 20.037], [9.585, 1.192, 18.291], [6.645, 0.742, 21.029], [2.68, 2.322, 14.227], [6.413, 5.663, 21.018], [10.086, 7.365, 24.645], [3.088, 5.926, 23.122], [3.056, 0.459, 21.113], [1.569, 9.896, 20.17], [2.464, 9.488, 15.872], [9.617, 3.226, 20.349], [6.587, 5.929, 23.119], [1.248, 6.602, 20.152], [10.091, 2.112, 24.638], [8.255, 6.994, 14.698], [8.338, 8.517, 24.217], [1.329, 4.565, 19.556], [8.342, 4.521, 22.639], [1.342, 1.797, 22.82], [1.333, 9.769, 22.632], [8.14, 4.67, 18.276], [6.59, 9.809, 24.588], [5.543, 3.555, 17.259], [4.843, 9.77, 22.633], [10.092, 4.555, 24.596], [4.762, 5.634, 17.046], [3.088, 2.109, 24.645], [3.257, 6.812, 18.155], [9.924, 5.982, 21.032], [4.833, 4.519, 22.639], [4.837, 3.262, 24.22], [8.368, 0.492, 14.569], [6.588, 4.556, 24.59], [1.744, 7.695, 16.948], [2.295, 0.487, 17.505], [8.779, 8.388, 20.89], [7.31, 1.952, 17.837], [8.336, 7.046, 22.828], [10.089, 0.678, 23.112], [6.587, 2.115, 24.641], [1.338, 8.513, 24.216], [6.587, 0.68, 23.113], [3.09, 7.363, 24.648], [10.087, 9.807, 24.587], [8.339, 1.797, 22.825], [8.026, 7.199, 19.532], [5.811, 7.216, 17.706], [1.34, 3.262, 24.218], [1.338, 4.518, 22.637], [3.176, 5.881, 21.033], [3.817, 5.979, 14.086], [3.074, 3.135, 20.969], [8.859, 2.719, 13.218], [2.174, 0.366, 14.702], [6.71, 5.28, 15.909], [4.513, 2.544, 14.396], [9.914, 5.085, 13.956], [1.189, 2.961, 20.6], [3.966, 1.419, 16.54], [0.168, 8.434, 20.608], [4.108, 0.231, 13.824], [5.887, 10.414, 18.308], [0.331, 7.03, 15.679], [5.657, 8.56, 20.116], [7.452, 3.746, 16.961], [0.663, 6.847, 18.361], [9.015, 0.898, 16.478], [1.152, 9.415, 18.123], [7.95, 1.026, 12.535], [8.282, 9.59, 16.96], [3.35, 6.699, 15.716], [3.452, 10.119, 18.85], [5.388, 1.709, 17.808], [4.775, 5.067, 19.068], [10.197, 0.769, 20.995], [1.57, 1.48, 19.116], [0.671, 2.942, 10.494]]}, "structure_after_r2SCAN": {"cell_angstrom": [10.5, 10.5, 30.0], "elements": "O O Si O O O O O O Si Si O Si Si Si O O O Si O O O Si O O O Si Si O O Si O O O Si O Si O O Si O O O O O Si O Si O Si Si O O Si Si Si O O O O O Si O O O O Si Si O O O O Hf Hf O Hf O O Hf O Hf O O Hf Hf O Hf O Hf O O O O O O Hf O O O O O Hf O Hf O O Hf Hf O O Hf O O O O O O O O O Hf O O O O Hf O O Hf Hf Hf O O Hf O Hf Hf O O O O O Hf O O Ti O O Ti O U O U O O O O O O Ti O U O U O O O Ti O O O O", "tags": "1000010001111101010001000001111010010001110111011001110010010001001010101112121211112221212222111111221111212121222121221211221211112222222211221111111111111111111111111111", "positions_angstrom": [[5.312, 4.229, 10.332], [2.27, 1.735, 8.542], [4.449, 5.534, 6.345], [8.019, 7.15, 5.352], [8.524, 3.012, 6.577], [0.987, 6.22, 11.058], [5.318, 6.712, 5.604], [0.569, 9.319, 8.792], [6.514, 10.289, 7.842], [1.946, 1.924, 10.131], [3.964, 8.841, 9.976], [5.549, 8.623, 9.631], [9.889, 6.589, 14.466], [0.731, 10.121, 11.838], [6.81, 8.898, 8.66], [8.497, 2.032, 10.68], [5.598, 1.404, 5.979], [8.308, 9.051, 9.299], [6.651, 0.181, 6.244], [6.735, 7.722, 7.55], [9.37, 0.597, 7.996], [5.507, 1.516, 12.221], [8.494, 4.187, 7.689], [1.124, 5.967, 8.468], [9.398, 8.479, 7.043], [2.342, 7.92, 7.321], [1.857, 1.486, 6.954], [9.612, 3.205, 10.292], [3.272, 2.491, 10.875], [1.237, 8.66, 11.438], [8.918, 4.321, 12.876], [7.057, 4.287, 8.39], [9.642, 10.416, 11.834], [2.818, 5.676, 6.251], [5.484, 4.293, 8.734], [10.4, 7.435, 13.186], [4.62, 2.615, 6.477], [8.17, 0.663, 5.808], [8.886, 5.684, 7.273], [7.041, 5.948, 14.386], [7.146, 2.841, 20.294], [4.908, 1.777, 19.326], [1.88, 10.378, 6.723], [2.562, 6.871, 13.063], [5.588, 6.586, 14.019], [2.041, 6.173, 9.844], [4.791, 5.529, 7.94], [1.202, 7.278, 12.26], [7.465, 4.992, 13.138], [1.972, 9.331, 7.956], [1.638, 6.504, 7.001], [9.279, 4.439, 11.301], [1.585, 0.554, 10.871], [3.867, 3.992, 11.047], [9.27, 1.555, 6.673], [6.573, 7.714, 5.93], [3.134, 7.42, 9.944], [0.367, 1.914, 6.396], [4.869, 4.063, 5.745], [4.23, 4.367, 15.154], [4.868, 2.918, 8.079], [9.285, 6.987, 6.391], [3.149, 9.836, 8.948], [3.983, 4.349, 12.629], [9.59, 3.572, 8.717], [6.321, 9.27, 5.458], [5.04, -0.059, 12.416], [9.541, 9.507, 8.299], [6.59, 9.86, 12.391], [3.066, 2.214, 6.157], [2.888, 4.841, 10.085], [0.346, 6.641, 5.999], [4.412, 6.723, 19.851], [5.184, 3.528, 20.476], [2.725, 7.84, 20.309], [3.166, 0.243, 23.063], [1.001, 0.805, 15.93], [8.416, 9.335, 22.584], [7.112, 8.442, 18.277], [6.664, 6.93, 24.598], [8.29, 4.564, 20.102], [9.135, 2.625, 15.988], [8.356, 9.419, 19.714], [4.94, 10.202, 20.132], [10.165, 5.491, 23.074], [3.162, 4.117, 24.548], [8.419, 2.826, 24.171], [1.19, -0.254, 13.391], [4.917, 8.078, 24.168], [6.277, 2.617, 14.451], [1.417, 6.607, 22.782], [4.914, 1.362, 22.778], [4.916, 6.609, 22.78], [3.163, 9.367, 24.531], [4.079, 9.612, 11.41], [8.488, 1.052, 20.237], [9.144, 1.142, 18.352], [6.684, 0.362, 21.002], [2.677, 2.146, 14.105], [6.532, 5.263, 20.96], [10.164, 6.929, 24.597], [3.166, 5.49, 23.074], [3.108, 0.118, 21.038], [1.604, 9.536, 20.127], [2.561, 9.263, 15.839], [9.732, 2.87, 20.459], [6.665, 5.493, 23.071], [1.31, 6.23, 20.156], [10.169, 1.676, 24.591], [8.298, 6.944, 14.685], [8.416, 8.081, 24.169], [1.371, 4.187, 19.562], [8.421, 4.085, 22.591], [1.42, 1.361, 22.772], [1.411, 9.332, 22.584], [8.113, 4.169, 18.139], [6.668, 9.373, 24.54], [5.604, 3.343, 17.157], [4.921, 9.334, 22.585], [10.17, 4.119, 24.549], [4.866, 5.474, 16.977], [3.166, 1.673, 24.598], [3.483, 6.65, 18.094], [9.934, 5.646, 20.957], [4.911, 4.083, 22.592], [4.915, 2.826, 24.173], [8.34, 0.405, 14.271], [6.666, 4.12, 24.542], [1.836, 7.461, 16.933], [2.305, 0.236, 17.46], [8.836, 7.885, 20.828], [7.099, 1.504, 16.738], [8.414, 6.61, 22.78], [10.168, 0.242, 23.064], [6.666, 1.679, 24.594], [1.416, 8.076, 24.169], [6.666, 0.244, 23.066], [3.168, 6.927, 24.6], [10.165, 9.371, 24.539], [8.417, 1.361, 22.778], [8.066, 6.828, 19.384], [6.038, 7.02, 17.393], [1.418, 2.825, 24.17], [1.416, 4.081, 22.589], [3.238, 5.509, 20.983], [3.855, 5.934, 14.022], [3.174, 2.798, 20.894], [8.848, 2.716, 13.173], [2.312, 0.129, 14.663], [6.841, 5.052, 15.742], [4.487, 2.487, 14.19], [9.94, 5.024, 13.927], [1.284, 2.579, 20.603], [3.937, 1.201, 16.437], [0.225, 8.053, 20.559], [4.2, 0.083, 13.82], [6.038, 10.225, 18.249], [0.361, 6.915, 15.684], [5.705, 8.285, 19.932], [7.435, 3.478, 16.661], [0.865, 6.482, 18.334], [9.077, 0.732, 16.371], [1.175, 9.138, 18.088], [7.945, 1.009, 12.452], [8.431, 9.462, 16.843], [3.357, 6.504, 15.687], [3.513, 9.835, 18.731], [5.396, 1.43, 17.578], [4.906, 4.837, 18.999], [10.352, 0.358, 20.958], [1.531, 1.174, 19.045], [0.665, 2.838, 10.495]]}, "run_times": ["melt and quench of 2 cells with the learned potential PET-MAD, 64 runs (172 atoms): 2,239 to 7,518 s each on 4 vCPUs (AMD EPYC, Intel Xeon).", "r²SCAN relaxation, 127 runs (172 atoms): 419 to 7,161 s each on 16 vCPUs (AMD EPYC, Intel Xeon).", "HSE06 single point, 3 runs (172 atoms): 728 to 854 s each on 16 vCPUs (AMD EPYC)."]}